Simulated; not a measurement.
{"formula": "RbAgZrSeS2", "space_group": "P2_1/m", "property": "relaxed structure and formation energy", "method": {"name": "r²SCAN+rVV10", "program": "dft"}, "notes": ["A learned potential took the relaxation's first steps, and DFT finished it. No distortion of lower symmetry was looked for, except any that an order of spins or orbitals brings, so the crystal may be unstable against one.", "The hull is built from a list of measured and predicted phases of these elements, in the same method. Most of those were relaxed by a learned potential and then loosely by DFT, which in a few left the potential's cell as it was.", "In our tests the cohesive energies of 22 transition metals missed by 0.4 eV per atom on average, and a compound carries its elements' errors in proportion.", "A label such as S1 counts that element's sites, in the structure's order.", "Our list of phases has no other structure of this formula, so none was compared.", "r²SCAN+rVV10 puts Cu's and Ag's filled d levels too high, so such a compound's gap is typically 0.6 to 1.1 eV too narrow, and can close."], "caution": "Some of these results are doubtful; see the notes after them.", "values": {"formation_energy_eV_per_atom": -1.372, "energy_above_hull_meV_per_atom": 0, "cohesive_energy_eV_per_atom": 4.51, "band_gap_eV": 0.6, "gap_is_direct": false, "least_direct_gap_eV": 0.69, "density_g_per_cm3": 4.75, "volume_Å3_per_atom": 24.92, "magnetic_order": "none", "dimensions_of_bonding": 3, "is_polar": false, "nearest_neighbours_Å": {"Ag–S": 2.49, "Zr–S": 2.6, "Zr–Se": 2.66, "Rb–S": 3.29}, "neighbours": {"Rb": "5 S (2 at 3.29, 2 at 3.43 and 1 at 3.54 Å), 3 Se (2 at 3.49 and 1 at 3.91 Å), 2 Ag at 3.82 Å and 2 Rb at 3.88 Å", "Ag": "1 S at 2.49 Å, 3 Se (2 at 2.69 and 1 at 2.78 Å), 2 Ag at 2.79 Å and 2 Zr at 3.18 Å [AgSSe₃ tetrahedron, angles 92 to 119°]", "Zr": "5 S (1 at 2.60, 2 at 2.61 and 2 at 2.63 Å), 1 Se at 2.66 Å and 2 Ag at 3.18 Å [ZrS₅Se octahedron, angles 82 to 104°]", "Se": "1 Zr at 2.66 Å, 3 Ag (2 at 2.69 and 1 at 2.78 Å) and 3 Rb (2 at 3.49 and 1 at 3.91 Å)", "S1": "1 Ag at 2.49 Å, 2 Zr at 2.61 Å and 3 Rb (2 at 3.43 and 1 at 3.54 Å)", "S2": "3 Zr (1 at 2.60 and 2 at 2.63 Å) and 2 Rb at 3.29 Å"}, "shortest_distances_of_other_pairs_Å": {"Zr–Zr": 3.88}, "lowest_mixture_of_other_formulas": [{"formula": "RbAgZrS3", "space_group": "P2_1/m", "share_of_atoms": 0.667, "formation_energy_eV_per_atom": -1.392, "structure_is_from": "Alexandria"}, {"formula": "RbAgZrSe3", "space_group": "P2_1/m", "share_of_atoms": 0.333, "formation_energy_eV_per_atom": -1.273, "structure_is_from": "Alexandria"}], "energy_above_that_mixture_meV_per_atom": -20}, "structure": {"cell": {"a": 8.431, "b": 3.875, "c": 9.784, "beta": 110.69}, "sites": [["Rb", "2e", 0.235, 0.25, 0.2583], ["Ag", "2e", 0.0718, 0.25, 0.6066], ["Zr", "2e", 0.6836, 0.25, 0.1522], ["Se", "2e", 0.7297, 0.25, 0.4353], ["S", "2e", 0.1223, 0.25, 0.8734], ["S", "2e", 0.5347, 0.25, 0.8693]], "relaxed_in": "r²SCAN+rVV10", "before_relaxation": {"source": "a calculated one from the Open Quantum Materials Database", "space_group": "P2_1/m", "cell": {"a": 8.567, "b": 3.911, "c": 10.015, "beta": 111.63}, "sites": [["Rb", "2e", 0.2381, 0.25, 0.2574], ["Ag", "2e", 0.0743, 0.25, 0.6082], ["Zr", "2e", 0.6838, 0.25, 0.1528], ["Se", "2e", 0.7306, 0.25, 0.4331], ["S", "2e", 0.1235, 0.25, 0.8709], ["S", "2e", 0.5337, 0.25, 0.872]]}}, "notes_on_the_results": {"notes": ["With a gap as narrow as this crystal's, r²SCAN+rVV10 can put the wrong valley lowest, as it does in Ge.", "Through its 3 Se and 1 S, Ag shares edges with 2 Ag and 2 Zr, and corners with 2 Ag (Ag–Se–Ag 92°) and 1 Zr. Through its 1 Se and 5 S, Zr shares edges with 2 Ag and 4 Zr, and a corner with 1 Ag. That count leaves out Rb.", "The formation energy is relative to bcc Rb, fcc Ag, ω-Zr (lower in r²SCAN+rVV10 than its usual form), trigonal Se and orthorhombic S₈.", "No moments survive from a start with parallel spins.", "The band gap is indirect, from Γ to the zone-boundary point k = (0, 0, 0.5). The least direct gap lies at Γ. Here k is in the reciprocal axes of the conventional cell."], "on_the_method": {"known_error": "On compounds with a large volume per atom in our tests, it missed measured formation enthalpies by 0.06 eV per atom and volumes by 1.7% on average. Its competing phases and elements may have used any of our builds. Put on one zero, their energies agreed within 0.13 meV per atom in nine of ten, but about one magnetic run in fifty ended in another state."}}, "run_times": {"relaxation_and_ground_state": ["The learned potential PET-MAD, first guess at the structure, which DFT may not use (12 atoms): 11 s on 4 vCPUs (Intel Xeon).", "r²SCAN+rVV10 single point (12 atoms, 36 k-points, spin-polarised): 17 s on 4 vCPUs (AMD EPYC).", "r²SCAN+rVV10 single point, 2 runs (12 atoms): 6 s (140 k-points) and 8 s (144 k-points) on 16 vCPUs (AMD EPYC).", "r²SCAN+rVV10 relaxation (12 atoms, 60 k-points, 6 steps): 21 s on 16 vCPUs (Intel Xeon).", "r²SCAN+rVV10 single point with band energies, 2 runs (12 atoms, 72 k-points): 7 s (bands at 30 k-points) and 10 s (bands at 141 k-points) on 16 vCPUs (AMD EPYC).", "Together these used 16 vCPU-minutes."]}}